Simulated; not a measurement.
{"formula": "Ba3GeAs4", "space_group": "Pnma", "property": "relaxed structure and formation energy", "method": {"name": "r²SCAN+rVV10", "program": "dft"}, "notes": ["A learned potential took the relaxation's first steps, and DFT finished it. No distortion of lower symmetry was looked for, except any that an order of spins or orbitals brings, so the crystal may be unstable against one.", "The hull is built from a list of measured and predicted phases of these elements, in the same method. Most of those were relaxed by a learned potential and then loosely by DFT, which in a few left the potential's cell as it was.", "A label such as Ba1 counts that element's sites, in the structure's order.", "The formation energy is relative to bcc Ba, diamond Ge and grey As.", "Our list of phases has no other structure of this formula, so none was compared."], "caution": "Some of these results are doubtful; see the notes after them.", "structure": {"cell": {"a": 8.647, "b": 11.055, "c": 10.104}, "sites": [["Ba", "4c", 0.1603, 0.25, 0.0914], ["Ba", "8d", 0.0346, 0.5487, 0.3138], ["Ge", "4c", 0.2715, 0.25, 0.5531], ["As", "4c", 0.043, 0.25, 0.4144], ["As", "4c", 0.2071, 0.25, 0.7818], ["As", "8d", 0.1311, 0.5452, 0.9702]], "relaxed_in": "r²SCAN+rVV10", "before_relaxation": {"source": "a calculated one from the Alexandria database", "space_group": "Pnma", "cell": {"a": 8.804, "b": 11.173, "c": 10.269}, "sites": [["Ba", "4c", 0.1585, 0.25, 0.0896], ["Ba", "8d", 0.037, 0.5495, 0.3126], ["Ge", "4c", 0.2697, 0.25, 0.552], ["As", "4c", 0.0432, 0.25, 0.4126], ["As", "4c", 0.2048, 0.25, 0.7809], ["As", "8d", 0.1304, 0.5445, 0.969]]}}, "values": {"formation_energy_eV_per_atom": -1.056, "energy_above_hull_meV_per_atom": 16, "cohesive_energy_eV_per_atom": 3.93, "band_gap_eV": 0.86, "gap_is_direct": false, "least_direct_gap_eV": 0.9, "density_g_per_cm3": 5.39, "volume_Å3_per_atom": 30.18, "magnetic_order": "none", "dimensions_of_bonding": 3, "is_polar": false, "nearest_neighbours_Å": {"Ge–As": 2.38, "As–As": 2.55, "Ba–As": 3.15}, "neighbours": {"Ba1": "7 As at 3.15 to 3.49 Å", "Ba2": "8 As (7 at 3.17 to 3.60 and 1 at 4.12 Å), 2 Ge at 3.71 and 3.83 Å and 1 Ba at 3.96 Å", "Ge": "4 As (1 at 2.38, 1 at 2.42 and 2 at 2.56 Å) [GeAs₄, with angles of 95, 112, 113 and 125°]", "As1": "1 Ge at 2.42 Å and 6 Ba at 3.31 to 3.60 Å", "As2": "1 Ge at 2.38 Å and 5 Ba (1 at 3.15, 2 at 3.17 and 2 at 3.20 Å)", "As3": "1 As at 2.55 Å, 1 Ge at 2.56 Å (As–As–Ge 124°) and 6 Ba (5 at 3.37 to 3.57 and 1 at 4.12 Å)"}, "shortest_distances_of_other_pairs_Å": {"Ba–Ge": 3.67}, "lowest_mixture_of_other_formulas": [{"formula": "Ba3Ge2As4", "space_group": "C2/c", "share_of_atoms": 0.562, "formation_energy_eV_per_atom": -0.963, "structure_is_by_analogy": true}, {"formula": "Ba3As4", "space_group": "Fdd2", "share_of_atoms": 0.438, "formation_energy_eV_per_atom": -1.213, "structure_is_by_analogy": true}], "energy_above_that_mixture_meV_per_atom": 16}, "notes_on_the_results": {"notes": ["Through its 7 As, Ba1 shares faces with 6 Ba, edges with 4 Ba and 1 Ge, and corners with 8 Ba and 5 Ge. Through its 8 As, Ba2 shares faces with 7 Ba and 1 Ge, edges with 2 Ba and 2 Ge, and corners with 12 Ba and 1 Ge. Through its 4 As, Ge shares faces with 2 Ba, edges with 5 Ba, and corners with 7 Ba.", "No moments survive from a start with parallel spins.", "The band gap is indirect, from a point near k = (0.44, 0, 0) to a point near k = (0.2, 0, 0). At their nearest, the two edges' k-points lie 0.17 Å⁻¹ apart. The least direct gap lies at a point near k = (0.35, 0, 0). Here k is in the reciprocal axes of the conventional cell.", "At its size, the gap in r²SCAN+rVV10 is typically 20 to 40% too narrow, by our tests, and can be under half the real one."], "on_the_method": {"known_error": "On compounds with a large volume per atom in our tests, it missed measured formation enthalpies by 0.06 eV per atom and volumes by 1.7% on average. Its competing phases and elements may have used any of our builds. Put on one zero, their energies agreed within 0.13 meV per atom in nine of ten, but about one magnetic run in fifty ended in another state."}}, "run_times": {"relaxation_and_ground_state": ["The learned potential PET-MAD, first guess at the structure, which DFT may not use (32 atoms): 19 s on 4 vCPUs (AMD EPYC).", "r²SCAN+rVV10 single point, 2 runs (32 atoms): 17 s (54 k-points) and 18 s (12 k-points, spin-polarised) on 16 vCPUs (AMD EPYC).", "r²SCAN+rVV10 relaxation (32 atoms, 24 k-points, 8 steps): 42 s on 16 vCPUs (AMD EPYC).", "r²SCAN+rVV10 single point with band energies, 3 runs (32 atoms, 36 k-points): from 18 s (bands at 7 k-points) to 34 s (bands at 59 k-points) on 16 vCPUs (AMD EPYC), summing to 75 s.", "Together these used 42 vCPU-minutes."]}}